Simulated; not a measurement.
{"film": "amorphous La₂Si₂O₇", "guest": "Na", "method": "Plane-wave PAW DFT in our DFT code, at Γ, in fixed periodic cells with one added atom of the guest. Many starts were proposed by a learned potential, and r²SCAN found every structure here, with a cutoff of 330 eV, coarse grids and a held total spin. Energies are single points at those structures, with a free spin and the program's search for lower electronic states, in r²SCAN, r²SCAN+rVV10 and PBEsol at 570 eV, and in HSE06 and DD-PBE0 at 510 eV. (The cutoffs are smooth, and the program's warnings quote their upper ends, 10% higher.) Another method may prefer another site, spin or path than r²SCAN's. DD-PBE0 is PBE0 with 1/ε∞ of exact exchange, here 0.31. A full shell with a wide gap was tested for a magnetic state only in r²SCAN. There is no spin–orbit coupling, and no thermal or zero-point term. A cell's highest filled and lowest empty Kohn–Sham levels are given where they lie at the guest, shifted for its images, which can put them outside the gap.", "cells": "The film is modelled by 6 periodic cells, with no surface, which were chosen from 8 for a low energy, a wide gap and few dangling bonds. First the learned potential PET-MAD-S 1.6 quenched them from the melt at a median rate of about 70 K/ps, with springs to keep hot anions from pairing. r²SCAN, in an earlier build of our DFT code, then aged each by keeping whichever of over 100 local disturbances lowered it, and r²SCAN+rVV10 relaxed it to zero stress. This record uses 2 of them.", "check_against_measurements": "We found no measured energy of solution or charge level to check these against. Ten ions' bonds in silica, two silicate glasses and As₂Se₃ were a mean of 3.7% from those in X-ray absorption, and mostly too long, which missed our mark of 3%. The measured ions have compensating charges nearby, which these lack, and six are in a glass of another composition.", "known_errors": "Cells scatter by a median 0.14 eV, and in 10 trials another seed's first search moved the stablest energy by a mean of 0.15 eV (each about 6% of a typical one), and at worst by 0.65 eV. In cells four times as large, 9 energies at charge +1 moved by a mean of 0.02 eV (about 1%), 16 at +2 by 0.10 eV (2%), and 10 at higher charges by 0.25 eV (5%), and at worst by 0.53 eV. About a tenth of charged sites have a potential that is centred away from the guest, and can be further off. VASP's r²SCAN, at the same structures, differed from 21 energies of solution by a mean of 0.04 eV (1.5%). A search twice as hard found a site over 0.1 eV lower for 16 of 81 charges, and ended that much higher for 3. Real films have rarer and deeper sites, and other defects, than a few small cells do, and their density may differ.", "film_alone": {"atoms_in_a_cell": {"La": 20, "O": 70, "Si": 20}, "density_g_per_cm3": 4.71, "r²SCAN_permittivity_at_Γ_as_a_median_of_three_cells": {"static": 13.55, "optical": 3.24}, "gap_at_Γ_eV": {"r²SCAN": 4.78, "r²SCAN+rVV10": 4.72, "PBEsol": 4.19, "HSE06": 6.01, "DD-PBE0": 7.32}}, "definitions": "An energy of solution is that of moving one atom from its own crystal (bcc Na, relaxed in each semilocal method on a dense mesh), or from the vacuum, to the lowest site found in a cell. Any electrons go to or from the middle of that method's gap. A real contact sets another Fermi level, and each eV higher adds the charge × 1 eV, so a negative energy needn't mean that the metal dissolves. A charge is the whole cell's, and needn't be the guest's oxidation state. Its images are corrected by Kumagai and Oba's scheme. Charges from 0 to +1 were tried. A learned potential relaxed over 100 starts in a cell, in its voids and its bonds, and at each charge r²SCAN relaxed the lowest few and some others. The guest replaces no atom, so a slow reaction with the film could end lower. A charge has values only if r²SCAN leaves no loose electron, hole or spin in the film in at least half of the cells, though the film's own bonds may take up or give a pair of electrons. A level under 0 or over the gap lies in a band. Two of the film's atoms count as bonded up to 0.33 Å over their covalent radii's sum, unless both are Si, Ge, B or P and they share two or more N, O or C neighbours. A bond is listed as broken or made only if their distance also changes by over 0.5 Å, and a metal's contacts with metals, Si or Ge aren't listed.", "stablest_charge_at_mid-gap": {"r²SCAN": "+1", "r²SCAN+rVV10": "+1", "PBEsol": "+1", "HSE06": "+1", "DD-PBE0": "+1"}, "its_mean_energy_of_solution_eV": {"from_its_crystal": {"r²SCAN": -1.89, "r²SCAN+rVV10": -2.03, "PBEsol": -1.74}, "from_the_free_atom": {"r²SCAN": -2.97, "r²SCAN+rVV10": -3.17, "PBEsol": -2.89, "HSE06": -2.86, "DD-PBE0": -3.0}}, "references'_moments_μB": {"the_free_atom": 1.0}, "methods_agree_on": {"the_sign_from_its_crystal": true, "the_sign_from_the_free_atom": true}, "by_charge": {"+1": {"mean_from_its_crystal_eV": {"r²SCAN": -1.89, "r²SCAN+rVV10": -2.03, "PBEsol": -1.74}, "mean_from_the_free_atom_eV": {"r²SCAN": -2.97, "r²SCAN+rVV10": -3.17, "PBEsol": -2.89, "HSE06": -2.86, "DD-PBE0": -3.0}, "r²SCAN_lowest_sites": {"cell 1": {"from_its_crystal_eV": -1.98, "charge_correction_in_that_eV": 0.12, "film's_bonds_changed": "none", "neighbours_Å": "O 2.30, O 2.33, O 2.37, O 2.51, O 2.52, O 2.74, O 2.90", "guest's_Bader_charge_e": 0.88, "cell's_moment_μB": 0, "atoms_within_3.6_Å_of_the_guest_xyz": "O 1.52 0.67 1.59; O -1.74 -1.40 -0.69; O 1.81 -0.67 -1.38; O 0.02 1.09 -2.26; O 0.28 -2.41 0.71; O -2.34 1.40 -0.25; O -1.41 0.12 2.53; Si 1.19 0.06 -2.66; Si -1.25 -2.69 0.14; La 3.31 0.76 0.20; La -2.25 0.26 -2.62; La 0.17 2.35 2.54; La -3.26 -0.27 1.21"}, "cell 2": {"from_its_crystal_eV": -1.8, "charge_correction_in_that_eV": 0.13, "film's_bonds_changed": "none", "neighbours_Å": "O 2.25, O 2.26, O 2.31, O 2.33, O 2.38", "guest's_Bader_charge_e": 0.88, "cell's_moment_μB": 0, "atoms_within_3.6_Å_of_the_guest_xyz": "O -1.56 1.42 0.81; O 0.71 0.99 -1.90; O 2.24 -0.46 -0.34; O -1.63 -0.67 -1.52; O -0.54 -1.85 1.40; Si 2.12 0.25 -1.83; O 2.24 0.63 2.00; O 0.74 2.65 1.37; Si -0.49 -3.07 0.32; La -1.72 -0.17 2.70; Si -0.92 2.70 1.59; Si 3.20 -0.18 0.99; O 0.86 -3.21 -0.54; Si -2.72 -1.78 -1.12"}}}}, "charges_with_no_value": {"0": "In r²SCAN an electron lies in the film, away from the guest, in most or all of the cells."}, "run_times": ["the guest's starting places, by geometry alone, 2 runs: 13 to 16 s each on 4 vCPUs (AMD EPYC).", "relaxations with a learned potential, and not DFT, 8 runs (111 atoms): 4 to 39 s each on one shared H100.", "relaxations at each charge, in r²SCAN at the searches' cutoff, in our DFT code, 2 runs (111 atoms): 743 to 927 s each on 8 vCPUs (AMD EPYC).", "single points in r²SCAN, then r²SCAN+rVV10, then PBEsol, with the search for lower states, in our DFT code, 4 runs (110 to 111 atoms): 94 to 135 s each on 8 vCPUs (AMD EPYC, Intel Xeon).", "single points in HSE06, then DD-PBE0, with the search for lower states, in our DFT code, 4 runs (110 to 111 atoms): 14 to 22 s each on one H200.", "relaxations of the film with the guest taken out, in r²SCAN at the searches' cutoff, in our DFT code, 2 runs (110 atoms): 80 to 121 s each on 4 vCPUs (AMD EPYC).", "the free atom in r²SCAN, in our DFT code (1 atoms): 24 s on 8 vCPUs (AMD EPYC).", "the free atom in r²SCAN+rVV10, in our DFT code (1 atoms): 30 s on 8 vCPUs (AMD EPYC).", "the free atom in PBEsol, in our DFT code (1 atoms): 10 s on 8 vCPUs (AMD EPYC).", "the free atom in HSE06, in our DFT code (1 atoms): 23 s on 8 vCPUs (AMD EPYC).", "the free atom in DD-PBE0, in our DFT code (1 atoms): 49 s on 8 vCPUs (AMD EPYC).", "the guest's own crystal, relaxed in r²SCAN, in our DFT code (1 atoms): 10 s on 8 vCPUs (AMD EPYC).", "the guest's own crystal, relaxed in r²SCAN+rVV10, in our DFT code (1 atoms): 10 s on 8 vCPUs (AMD EPYC).", "the guest's own crystal, relaxed in PBEsol, in our DFT code (1 atoms): 8 s on 8 vCPUs (AMD EPYC)."]}